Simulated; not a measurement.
{"formula": "Zr4As3P", "space_group": "P-3m1", "property": "plasma frequency and Fermi velocity", "method": {"name": "r²SCAN", "program": "The DFT code and BoltzTraP2 26.3.1", "known_error": "In our tests on 28 metals, its plasma frequencies missed the measured ones by 13% in the median and were mostly too high, most of all in the magnets Fe and FeSn, at 1.7 and 2.6 times the measured."}, "notes": ["BoltzTraP2 interpolated the bands from 1068 irreducible k-points. The sums over the Fermi surface are at 300 K, without spin–orbit coupling. The plasma frequency is Drude's, unscreened. All electrons are taken to have one mean free path λ, which isn't calculated. Correlations that make electrons heavier are left out."], "values": {"plasma_frequency_eV": 2.87, "rms_fermi_velocity_1e5_m_per_s": 4.55, "resistivity_times_mean_free_path_1e-16_ohm_m2": 30.1, "lowest_plasma_frequency_eV": 2.17, "highest_plasma_frequency_eV": 3.16, "resistivity_times_mean_free_path_along_best_axis_1e-16_ohm_m2": 25.4, "resistivity_times_mean_free_path_along_worst_axis_1e-16_ohm_m2": 47.5}, "structure": {"cell": {"a": 3.793, "c": 12.826}, "sites": [["Zr", "2d", "1/3", "2/3", 0.1192], ["Zr", "2d", "1/3", "2/3", 0.3905], ["As", "1a", 0, 0, 0], ["As", "2d", "1/3", "2/3", 0.7467], ["P", "1b", 0, 0, 0.5]], "relaxed_in": "r²SCAN", "starting_structure": "a calculated one from the Open Quantum Materials Database"}, "ground_state": {"method": "r²SCAN", "program": "dft", "energy_above_hull_meV_per_atom": 1, "magnetic_order": "none"}, "notes_on_the_results": {"notes": ["The plasma frequency is 3.16 eV in the ab plane and 2.17 along c, with a root mean square of 2.87. On their own k-mesh, these sums have 0.30 states per eV and atom at the Fermi level.", "The resistivity times λ is 25.4 × 10⁻¹⁶ Ω m² in the ab plane and 47.5 along c, with a harmonic mean of 30.1."]}, "run_times": {"this_property": ["r²SCAN single point with band energies (8 atoms, 324 k-points, bands at 69 k-points): 15 s on 4 vCPUs (AMD EPYC).", "r²SCAN single point with band energies, 6 runs (8 atoms, 324 k-points): from 8 s (bands at 147 k-points) to 17 s (bands at 1,068 k-points) on 16 vCPUs (AMD EPYC), summing to 73 s.", "BoltzTraP2, band interpolation and Boltzmann transport, 4 runs (8 atoms, 7 bands): from 5 s (69 irreducible k-points) to 14 s (1,068 irreducible k-points) on 4 vCPUs (AMD EPYC), summing to 33 s.", "Together these used 23 vCPU-minutes."]}}